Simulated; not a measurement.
{"formula": "RbSrGaF6", "space_group": "P312", "property": "Bader charges", "method": {"name": "r²SCAN, with Bader's analysis of the density", "program": "our DFT code", "known_error": "In our tests on over 100 crystals, our DFT code's and VASP's mean charges of an element differed by 0.01 e in the median, and by about 0.3 e at most, in perchlorates, where our DFT code's match a calculation with all the electrons."}, "notes": ["A Bader charge is not an oxidation state: in a salt it's usually smaller, and in an alloy it also counts how the atoms share the space.", "Our own script averages the atoms' charges, and gives any maximum of the density on a bond between two like atoms of a non-metal or metalloid to those atoms.", "The remaining notes are on the crystal's structure and ground state.", "The gap of a halide in r²SCAN is typically 25 to 35% too narrow, by our tests."], "values": {"mean_charges_e": {"Rb": 0.93, "Sr": 1.72, "Ga": 2.19, "F": -0.81}, "mean_basin_volumes_Å3": {"Rb": 28.0, "Sr": 17.9, "Ga": 6.5, "F": 17.5}}, "structure": {"cell": {"a": 5.904, "c": 5.675}, "sites": [["Rb", "1a", 0, 0, 0], ["Sr", "1d", "1/3", "2/3", 0.5], ["Ga", "1f", "2/3", "1/3", 0.5], ["F", "6l", 0.406, 0.0624, 0.6901]], "relaxed_in": "r²SCAN", "starting_structure": "a calculated one from the Alexandria database"}, "ground_state": {"method": "r²SCAN", "program": "our DFT code", "energy_above_hull_meV_per_atom": 72, "magnetic_order": "none"}, "notes_on_the_results": {"notes": ["The basins leave out 8% of the cell, where the density is under 0.001 electrons per bohr³."]}, "run_times": {"this_property": ["Our DFT code, r²SCAN single point with Bader charges (9 atoms, 7×7×7 k-mesh): 27 s on 4 vCPUs (Intel Xeon)."]}}